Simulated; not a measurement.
{"formula": "SrGa2O4", "space_group": "P2_1/c", "property": "surface energy and band edges", "of": {"face": "(0 1 0)", "termination": "O, with 2 O at 0.45 Å beneath it as cut"}, "method": {"name": "r²SCAN on a slab, with HSE06 for the band edges that are marked so", "program": "dft", "known_error": "In our tests on ten faces, ionisation energies were on average 0.4 eV off in HSE06 and 0.8 in r²SCAN, and up to 1.1 and 1.7 too low (MgO), and seven faces' affinities 0.3 and 0.4 eV off on average, and up to 0.9 and 1.2; the surface energy is untested."}, "notes": ["The band edges are the crystal's own, and leave out the face's states in the gap.", "The cut isn't flat, but goes round some atoms.", "The cut breaks 10.9 Sr–O (2.49 to 2.77 Å) and 5.4 Ga–O (1.86 to 1.89 Å) bonds per nm², for the two new faces together.", "The slab is bare and stoichiometric. A learned potential (PET-OMat) chose its cut and starting positions, from which r²SCAN relaxed it, with its middle held. A reconstruction may have been missed.", "The remaining notes are on the crystal's structure and ground state.", "The gap in r²SCAN is typically 20 to 30% too narrow, by our tests."], "caution": "Some of these results are doubtful; see the notes after them.", "structure": {"cell": {"a": 8.119, "b": 10.752, "c": 12.002, "beta": 131.05}, "sites": [["Sr", "4e", 0.2035, 0.1532, 0.1994], ["Sr", "4e", 0.2208, 0.6089, 0.2256], ["Ga", "4e", 0.1683, 0.1144, 0.905], ["Ga", "4e", 0.2585, 0.6142, 0.9296], ["Ga", "4e", 0.3486, 0.1371, 0.5677], ["Ga", "4e", 0.4025, 0.6348, 0.593], ["O", "4e", 0.0829, 0.5353, 0.7498], ["O", "4e", 0.1056, 0.2413, 0.4542], ["O", "4e", 0.1852, 0.7164, 0.4163], ["O", "4e", 0.2449, 0.5197, 0.0524], ["O", "4e", 0.3165, 0.0266, 0.0794], ["O", "4e", 0.3144, 0.1165, 0.8355], ["O", "4e", 0.4524, 0.135, 0.472], ["O", "4e", 0.4637, 0.7176, 0.7516]], "relaxed_in": "r²SCAN", "starting_structure": "a calculated one from the Materials Project", "slab": {"atoms": 112, "thickness_A": 21.5, "surface_cell": {"a": 8.12, "b": 9.05, "gamma": 88.5}}}, "values": {"surface_energy_J_per_m2": 1.28, "ionisation_energy_eV": 7.2, "electron_affinity_eV": 3.78, "ionisation_energy_hse06_eV": 8.0, "electron_affinity_hse06_eV": 3.47, "gap_at_face_eV": 2.21, "filled_surface_states_above_valence_top_eV": 1.21, "tensile_surface_stress_averaged_over_directions_N_per_m": 0.4, "outer_atoms_move_out_from_slab_middle_A": {"O": -0.22}}, "ground_state": {"method": "r²SCAN", "program": "dft", "energy_above_hull_meV_per_atom": 0, "magnetic_order": "none"}, "notes_on_the_results": {"notes": ["Relaxing forms new Ga–O bonds of 2.02 Å in place of severed ones.", "It moves O atoms by up to 1.1 Å, so the values are of a face that has rearranged, and may no longer end as it was cut.", "The surface energy isn't converged with thickness: a thinner slab gives 1.41 J/m².", "The surface stress isn't converged with thickness: a thinner slab gives 0.2 N/m.", "Another cut of this face gives 1.31 J/m²."]}, "run_times": {"this_property": ["The learned potential PET-OMat, first guess at the structure, which DFT may not use (56 atoms): 14 s on 4 vCPUs (Intel Xeon).", "The learned potential PET-OMat, screening and relaxations of candidate slabs, 4 runs: from 2.3 min (at most 128 atoms, 1 face) to 11 min (at most 128 atoms, 9 faces) on 16 vCPUs, summing to 23 min.", "r²SCAN relaxation in a fixed cell, 10 runs (4 k-points, cell with vacuum): from 30 s (56 atoms, 7 steps) to 3.4 min (168 atoms, 7 steps) on 16 vCPUs (AMD EPYC), summing to 20 min.", "r²SCAN single point, 17 runs: from 17 s (56 atoms, 3×3×3 k-mesh) to 1.8 min (112 atoms, 9 k-points, cell with vacuum) on 16 vCPUs, summing to 15 min.", "r²SCAN single point with band energies, 6 runs: from 19 s (56 atoms, 12 k-points, bands at 1 k-point) to 5.7 min (168 atoms, 6 k-points, bands at 14 k-points, cell with vacuum) on 16 vCPUs (AMD EPYC), summing to 21 min.", "r²SCAN single point with band energies (56 atoms, 8 k-points, bands at 1 k-point): 35 s on 4 vCPUs (AMD EPYC).", "HSE06 single point with band energies (56 atoms, 8 k-points, bands at 2 k-points): 54 s on 32 vCPUs (AMD EPYC).", "HSE06 single point, 2 runs (112 atoms, cell with vacuum): 42 min (4 k-points) and 72 min (2 k-points) on 32 vCPUs.", "HSE06 single point, 2 runs (56 atoms, 4 k-points, cell with vacuum): 19 min each on 16 vCPUs (AMD EPYC).", "Together these used 93 vCPU-hours.", "These runs were for 5 cuts of its faces together."]}}